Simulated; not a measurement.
{"material": "amorphous Y₀.₉Sc₀.₁O₁.₅ on 4H-SiC", "family": "amorphous insulators on GaN and silicon carbide", "design": {"channel": "4H-SiC", "host": "Y", "guest": "Sc", "share": 0.1, "nitrogen": 0}, "what": "one cell of amorphous Y₀.₉Sc₀.₁O₁.₅", "formula": "Sc4Y36O60", "method": "Quenched from the melt with the learned potential PET-MAD, which also gave the vibrations, and relaxed with its cell in r²SCAN (our DFT code). The gap with vibrations is from one snapshot, so its difference from the gap at rest is noisy. A gap is at Γ. It passes over one filled level for every 20 anions, and up to as many empty ones that are spread over fewer than ten atoms. The optical permittivity is from r²SCAN in VASP.", "check_against_measurements": {"summary": "Barriers for holes were compared with 18 photoemission values from three groups, mostly of simple oxides on GaN. A change of insulator within one group's values was 0.63 eV off, against 1.03 eV for predicting no change, but among the metal oxides alone it was hardly better than predicting no change. Barriers for electrons failed the same check (1.6 eV off, no better than no change), and oxynitrides, the interface's own dipole and the other properties are unchecked.", "properties": {"barrier for holes": {"bar": "missed, with an error in a change of 0.63 eV, where 0.5 was allowed and predicting no change gives 1.03", "least_change_taken_as_resolved": "0.65 eV"}}, "failed": {"barrier for electrons": "an error in a change of 1.63 eV, against a bar of 0.50 and 1.60 for predicting no change"}}, "known_limit": "Against 12 measured cases on GaN and SiC, ten of this method's conduction edges were within about 0.8 eV, as often high as low. MgO's was about 3 eV too low, and that of an oxide of Al and Ti 1.5 eV too high. So a change in the barrier for electrons between insulators was no better than predicting none.", "caveats": ["By our own rule, a cell is partly crystallised if its cations' strongest Bragg peak is over half a perfect crystal's. Glassy ones have 0.15 to 0.4 of it, and some lie between.", "The hybrid's gaps of these glasses can miss those of real films by about 2 eV either way. Silica's is 9.9 eV against a measured 8.9 (Afanas'ev and Stesmans, 2000), and MgO's barriers on GaN are 2.3 eV for holes and 0.1 for electrons, against a measured 1.2 and 2.8 (Supardan and colleagues, 2019)."], "quench_ps": 13.8, "partly_crystallised": true, "density_g_cm3": 4.706, "optical_permittivity_zz": 3.726, "gap_ev": {"r2scan": 3.818, "hse06": 4.817, "dielectric_dependent_pbe0": 5.715, "dielectric_dependent_pbe0_with_vibrations": 5.348}, "cations": {"Sc": {"anions_around": 5.5, "median_bond_angstrom": 2.067}, "Y": {"anions_around": 6.028, "median_bond_angstrom": 2.273}}, "largest_force_left_ev_angstrom": 0.053, "structure_from_learned_potential": {"lattice_angstrom": [[11.551, 0.0, 0.0], [0.0, 11.551, 0.0], [0.0, 0.0, 11.551]], "sites_fractional": [["Y", 0.146, 0.4968, 0.6176], ["Y", 0.1243, 0.7545, 0.7461], ["O", 0.5941, 0.7943, 0.8675], ["Sc", 0.3876, 0.2125, 0.3338], ["Y", 0.3547, 0.2722, 0.6145], ["O", 0.7062, 0.4489, 0.4109], ["Y", 0.7385, 0.2009, 0.7442], ["Y", 0.6857, 0.7001, 0.0182], ["O", 0.0218, 0.0913, 0.223], ["O", 0.6981, 0.0614, 0.0984], ["Y", 0.1978, 0.7122, 0.1444], ["O", 0.9959, 0.3876, 0.9156], ["Y", 0.6324, 0.9711, 0.9281], ["Y", 0.8675, 0.7102, 0.2901], ["O", 0.4708, 0.3215, 0.4527], ["O", 0.3985, 0.9093, 0.58], ["O", 0.5106, 0.5013, 0.2461], ["Y", 0.1201, 0.4521, 0.2881], ["O", 0.6656, 0.675, 0.3111], ["O", 0.4536, 0.6031, 0.7623], ["Y", 0.2754, 0.9706, 0.8783], ["Y", 0.923, 0.9634, 0.8104], ["Y", 0.5677, 0.9723, 0.646], ["O", 0.919, 0.4877, 0.2775], ["O", 0.7699, 0.1668, 0.3179], ["O", 0.3091, 0.797, 0.7964], ["O", 0.7435, 0.3601, 0.8314], ["O", 0.6104, 0.7848, 0.6084], ["Y", 0.5871, 0.4774, 0.8047], ["O", 0.763, 0.3538, 0.1572], ["Y", 0.4023, 0.9345, 0.1357], ["O", 0.5481, 0.1727, 0.2791], ["Sc", 0.6444, 0.2209, 0.1425], ["O", 0.0239, 0.0653, 0.5177], ["Sc", 0.3915, 0.4756, 0.396], ["Y", 0.0221, 0.9638, 0.3636], ["Y", 0.1818, 0.7141, 0.4147], ["Y", 0.0639, 0.2102, 0.8653], ["O", 0.306, 0.5934, 0.0331], ["Y", 0.6713, 0.0034, 0.3285], ["O", 0.4456, 0.0159, 0.9724], ["O", 0.2158, 0.6824, 0.5982], ["Y", 0.4245, 0.4398, 0.0823], ["Y", 0.918, 0.2606, 0.2642], ["Y", 0.654, 0.2594, 0.444], ["Y", 0.4831, 0.7053, 0.2736], ["O", 0.9367, 0.7831, 0.7464], ["O", 0.9231, 0.1528, 0.749], ["O", 0.512, 0.7753, 0.095], ["O", 0.2651, 0.8489, 0.0333], ["O", 0.4582, 0.6276, 0.4615], ["O", 0.8007, 0.8695, 0.985], ["O", 0.4759, 0.3294, 0.7497], ["O", 0.5141, 0.9042, 0.3042], ["O", 0.3118, 0.0753, 0.2403], ["O", 0.151, 0.2466, 0.675], ["O", 0.3196, 0.1326, 0.4792], ["Y", 0.8751, 0.9939, 0.1045], ["Y", 0.9784, 0.234, 0.5788], ["O", 0.2921, 0.3332, 0.2532], ["O", 0.9713, 0.4288, 0.6339], ["Y", 0.6574, 0.6317, 0.5025], ["O", 0.5257, 0.2824, 0.0377], ["O", 0.5819, 0.1067, 0.8015], ["O", 0.333, 0.1048, 0.7424], ["O", 0.7843, 0.2685, 0.5768], ["Y", 0.3553, 0.954, 0.4041], ["Y", 0.1941, 0.0419, 0.609], ["O", 0.8436, 0.6653, 0.4664], ["O", 0.2683, 0.5795, 0.2969], ["O", 0.8411, 0.9073, 0.2873], ["O", 0.9631, 0.0733, 0.9634], ["O", 0.2879, 0.4276, 0.5261], ["O", 0.7889, 0.6127, 0.8898], ["O", 0.2938, 0.3481, 0.9697], ["O", 0.7421, 0.9576, 0.7536], ["O", 0.0759, 0.5667, 0.1038], ["O", 0.7921, 0.6085, 0.1399], ["Y", 0.91, 0.4713, 0.0813], ["Y", 0.8762, 0.4827, 0.7865], ["O", 0.0764, 0.5574, 0.4487], ["O", 0.1169, 0.572, 0.7957], ["O", 0.179, 0.9038, 0.4622], ["O", 0.1172, 0.955, 0.7647], ["Y", 0.4052, 0.7236, 0.6334], ["O", 0.6223, 0.0699, 0.5015], ["Y", 0.7471, 0.7488, 0.7479], ["Y", 0.1662, 0.4832, 0.9538], ["Y", 0.1829, 0.1855, 0.1423], ["Sc", 0.6895, 0.5016, 0.2482], ["O", 0.0533, 0.7763, 0.2811], ["O", 0.0125, 0.3212, 0.4097], ["O", 0.5488, 0.5509, 0.9816], ["O", 0.31, 0.8058, 0.2778], ["Y", 0.4217, 0.7035, 0.9245], ["O", 0.2073, 0.1268, 0.9687], ["O", 0.0538, 0.3278, 0.146], ["Y", 0.8947, 0.4831, 0.4694], ["Y", 0.4243, 0.2048, 0.8892], ["O", 0.7212, 0.5611, 0.671]]}, "structure_after_r2scan": {"lattice_angstrom": [[11.293, 0.022, 0.174], [0.022, 11.56, -0.086], [0.174, -0.086, 11.735]], "sites_fractional": [["Y", 0.1463, 0.5077, 0.6145], ["Y", 0.1211, 0.7613, 0.7491], ["O", 0.5937, 0.7971, 0.8685], ["Sc", 0.3838, 0.21, 0.3325], ["Y", 0.3607, 0.2718, 0.6109], ["O", 0.6973, 0.4484, 0.4147], ["Y", 0.7294, 0.2179, 0.7416], ["Y", 0.6921, 0.6995, 0.0124], ["O", 0.0208, 0.0856, 0.2266], ["O", 0.703, 0.0635, 0.0947], ["Y", 0.1952, 0.7119, 0.1465], ["O", 0.0037, 0.3887, 0.9189], ["Y", 0.6365, 0.9728, 0.9299], ["Y", 0.8692, 0.7004, 0.2863], ["O", 0.4666, 0.3211, 0.4449], ["O", 0.3819, 0.9115, 0.5779], ["O", 0.5114, 0.498, 0.2408], ["Y", 0.1168, 0.4496, 0.2901], ["O", 0.6676, 0.6694, 0.3095], ["O", 0.4536, 0.6049, 0.756], ["Y", 0.2752, 0.9722, 0.8853], ["Y", 0.9177, 0.971, 0.8089], ["Y", 0.5439, 0.9856, 0.6612], ["O", 0.9089, 0.4875, 0.2846], ["O", 0.7769, 0.1519, 0.3412], ["O", 0.3099, 0.8003, 0.7985], ["O", 0.7518, 0.3722, 0.8342], ["O", 0.5986, 0.7909, 0.6066], ["Y", 0.5962, 0.4849, 0.7922], ["O", 0.7617, 0.3401, 0.1686], ["Y", 0.4045, 0.9305, 0.1364], ["O", 0.5518, 0.1626, 0.2857], ["Sc", 0.6371, 0.2152, 0.1437], ["O", 0.0216, 0.0618, 0.5232], ["Sc", 0.3913, 0.4758, 0.3934], ["Y", 0.0151, 0.9614, 0.3686], ["Y", 0.1819, 0.7139, 0.4143], ["Y", 0.0656, 0.2096, 0.8642], ["O", 0.3071, 0.5986, 0.0322], ["Y", 0.671, 0.9974, 0.3458], ["O", 0.4449, 0.0135, 0.9752], ["O", 0.2103, 0.6901, 0.5988], ["Y", 0.4297, 0.4459, 0.0732], ["Y", 0.9146, 0.2541, 0.276], ["Y", 0.6514, 0.2575, 0.4503], ["Y", 0.4832, 0.701, 0.2688], ["O", 0.9349, 0.7932, 0.7387], ["O", 0.9165, 0.1603, 0.7534], ["O", 0.5134, 0.7705, 0.0933], ["O", 0.2576, 0.8544, 0.0375], ["O", 0.451, 0.6309, 0.457], ["O", 0.807, 0.8697, 0.9825], ["O", 0.5045, 0.3197, 0.7319], ["O", 0.5163, 0.8994, 0.302], ["O", 0.3104, 0.0709, 0.2419], ["O", 0.1592, 0.2318, 0.6796], ["O", 0.3186, 0.1329, 0.4786], ["Y", 0.8784, 0.9901, 0.1054], ["Y", 0.9833, 0.2336, 0.5821], ["O", 0.2833, 0.3258, 0.2528], ["O", 0.9758, 0.4278, 0.637], ["Y", 0.653, 0.6362, 0.4987], ["O", 0.5171, 0.2762, 0.0443], ["O", 0.5891, 0.113, 0.8168], ["O", 0.3573, 0.0914, 0.7381], ["O", 0.7877, 0.2783, 0.5741], ["Y", 0.3548, 0.9529, 0.401], ["Y", 0.2004, 0.0353, 0.6109], ["O", 0.8419, 0.6685, 0.4627], ["O", 0.2691, 0.5759, 0.2953], ["O", 0.8385, 0.9011, 0.2847], ["O", 0.9707, 0.0718, 0.9652], ["O", 0.2916, 0.4291, 0.532], ["O", 0.7784, 0.6226, 0.8684], ["O", 0.3122, 0.3682, 0.94], ["O", 0.7353, 0.9552, 0.7527], ["O", 0.0762, 0.56, 0.1063], ["O", 0.7924, 0.5967, 0.1294], ["Y", 0.9146, 0.4531, 0.0869], ["Y", 0.8915, 0.4924, 0.7923], ["O", 0.0749, 0.5569, 0.4505], ["O", 0.1027, 0.5786, 0.7963], ["O", 0.1753, 0.9025, 0.4576], ["O", 0.1184, 0.9618, 0.7706], ["Y", 0.4035, 0.7277, 0.632], ["O", 0.6071, 0.075, 0.5156], ["Y", 0.7419, 0.7561, 0.7363], ["Y", 0.1717, 0.4919, 0.9457], ["Y", 0.1793, 0.1767, 0.1452], ["Sc", 0.6931, 0.4958, 0.2522], ["O", 0.0543, 0.7724, 0.2833], ["O", 0.0118, 0.3216, 0.4135], ["O", 0.5512, 0.5519, 0.9705], ["O", 0.31, 0.8031, 0.2748], ["Y", 0.4255, 0.7049, 0.9198], ["O", 0.2198, 0.1428, 0.9653], ["O", 0.049, 0.32, 0.1528], ["Y", 0.8848, 0.4821, 0.4815], ["Y", 0.427, 0.2074, 0.8876], ["O", 0.7283, 0.5608, 0.6546]]}, "run_times": ["r²SCAN and HSE06 on the channel's crystal in our DFT code (8 atoms): 8 s on 16 vCPUs (Intel Xeon).", "melt, quench and vibrations of the glass with PET-MAD, 6 runs (100 atoms): 819 to 1,998 s each on 4 vCPUs (AMD EPYC, Intel Xeon).", "r²SCAN relaxation of the glass in our DFT code, 6 runs (100 atoms): 170 to 833 s each on 16 vCPUs (AMD EPYC, Intel Xeon).", "levels of the glass in our DFT code, once with HSE06 and twice with dielectric-dependent PBE0, 6 runs (100 atoms): 193 to 390 s each on 16 vCPUs (AMD EPYC).", "melt and quench of the insulator on the channel with PET-MAD, 10 runs (275 atoms): 743 to 4,496 s each on 16 vCPUs (AMD EPYC, Intel Xeon).", "r²SCAN relaxation of the stack in our DFT code, 10 runs (371 atoms): 189 to 1,110 s each on 16 vCPUs (AMD EPYC, Intel Xeon)."]}